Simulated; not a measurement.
{"material": "amorphous SiO₂/largely crystalline HfO₂ with an oxide layer of 75% Sn and 25% Na", "family": "dipole layers between amorphous silica and largely crystalline hafnia", "design": {"dopant": "Na", "codopant": "Sn", "share": 75}, "added_cations_1e14_per_cm2": {"Na": 1.81, "Sn": 5.44}, "method": "Learned potentials made this structure. NEP89 quenched the two films, and PET-MAD relaxed them, and then, with every mass set to 25 u, melted the middle of the stack at 5000 K, held it at 3200 K for 4.5 ps, cooled it to 1400 K in 9 ps and then to 100 K, and relaxed it. r²SCAN at 500 eV (PAW, Γ point, dipole correction) then relaxed it for up to 12 steps, towards 0.12 eV/Å. Atoms tagged 0 stayed where the potentials put them, and those tagged 2 moved as one body. The undoped stacks' and crystalline oxides' values were calculated beforehand in the DFT code, with the same PAW files. A threshold shift is the vacuum step of a blank, which is the same stack with a layer of HfO₂, less this stack's.", "check_against_measurements": "This method missed its check: for six elements, differences between mean shifts were 0.32 V off, where 0.25 was allowed and predicting no change gives 0.44. That supports a large change's direction, and not its size. The other quantities are unchecked. No measured shift was compared for Na. No measured shift was compared for Sn.", "limits": "There is no silicon channel, gate metal or fixed charge, and the layer was put at the interface by hand. The potentials have no explicit long-range electrostatics. PET-MAD's energies favour large dipoles more than r²SCAN's do, so it probably exaggerates differences between layers. The slab's free faces can set its gap. The melt's height is fixed by an assumed volume for each oxide, which the added thickness mostly repeats.", "note": "This is one small glass. Its step scatters from glass to glass by 0.6 to 1.2 V, depending on the layer, so only the mean of many is a prediction. A state's shares are as the DFT code divides it among the atoms, and another division would give other shares.", "zero_of_the_shifts": "The blank only adds HfO₂ to HfO₂, which should shift nothing, yet its vacuum step lies 0.26 ± 0.05 V from that of the stack with no layer, for an unknown cause. So the zero of these shifts is unsure by about that much, and those from the blank were mostly more negative than the measured ones.", "threshold_shift_of_all_cells_V": {"mean": -0.454, "standard_error": 0.077, "cells": 123, "mean_from_the_stack_with_no_layer": -0.196}, "r2SCAN": {"vacuum_step_hafnia_less_silica_eV": -1.132, "slab_gap_eV": 2.279, "highest_filled_state_shares": {"Si": 0.05, "O": 0.94, "Hf": 0.0, "Na": 0.01, "Sn": 0.0}, "lowest_empty_state_shares": {"Si": 0.02, "O": 0.6, "Hf": 0.06, "Na": 0.01, "Sn": 0.32}, "threshold_shift_V": -0.028, "largest_force_left_eV_per_angstrom": 0.081, "dopants": {"Na": {"effective_coordination_number": 5.56, "oxygen_bond_angstrom": 2.404, "share_of_its_oxygens_on_Si": 0.75, "share_of_its_oxygens_on_Hf": 0.08}, "Sn": {"effective_coordination_number": 4.93, "oxygen_bond_angstrom": 2.025, "share_of_its_oxygens_on_Si": 0.24, "share_of_its_oxygens_on_Hf": 0.64}}, "Si_O_Si_bridges": 44, "oxygens_on_one_Si": 8, "O_O_bonds": 0}, "structure_from_the_learned_potentials": {"cell_angstrom": [10.5, 10.5, 29.0], "elements": "Si Si O O Si O Si O Si Si O O O O O O Si O O Si O O Si O O O O O Si O O O O Si O O Si Si O O Si O Si Si O O Si Si O O O O O O Si O O O O O O O Si O O Si O Si Si O O Si O O O O O O Hf O Hf O O O Hf O O O O O O O Hf O O Hf O O O Hf O Hf Hf Hf Hf O Hf O Hf Hf O Hf O O O O O Hf O O Hf Hf O O Hf Hf O O O O O O O O O Hf Hf O O O Hf O Hf Hf Na O Sn O O Sn Na O Sn Sn O O O O O Sn Sn O O O O", "tags": "010100001110000111011110010011111110011000011100010101100011100111101110222111122111211111221222111121221221211221212112212121111211122211211112111111111111111111111", "positions_angstrom": [[4.026, 0.804, 5.981], [8.269, 3.266, 11.664], [7.85, 9.579, 5.135], [6.158, 7.836, 9.301], [6.425, 9.243, 5.892], [7.815, 1.216, 8.349], [9.622, 6.257, 5.81], [5.628, 2.714, 8.628], [5.06, 6.989, 12.395], [2.865, 2.574, 10.394], [0.095, 6.572, 11.513], [0.784, 2.546, 5.29], [5.471, 4.987, 5.341], [0.204, 5.222, 5.11], [9.85, 6.064, 7.429], [4.026, 6.907, 8.569], [6.892, 2.019, 9.413], [1.676, 10.216, 9.537], [6.724, 6.075, 7.402], [5.642, 6.519, 8.602], [10.04, 4.805, 9.58], [3.588, 3.975, 10.031], [9.472, 5.723, 10.86], [9.876, 7.841, 5.463], [8.093, 5.905, 5.3], [5.612, 5.594, 13.09], [2.8, 4.302, 5.229], [1.184, 4.244, 7.303], [7.3, 7.981, 10.392], [6.561, 0.902, 10.547], [1.699, 6.111, 9.051], [2.391, 2.062, 8.94], [8.544, 4.834, 11.889], [4.755, 4.034, 8.918], [5.735, 5.174, 9.49], [3.598, 0.368, 7.514], [8.024, 10.09, 8.258], [2.981, 6.833, 9.852], [5.585, 6.704, 15.982], [4.524, 2.376, 5.825], [1.084, 0.961, 5.593], [5.212, 10.276, 5.508], [9.383, 9.387, 5.705], [9.767, 10.092, 12.923], [8.39, 6.817, 10.215], [4.036, 1.653, 11.049], [1.238, 4.073, 5.691], [2.177, 0.593, 8.303], [4.113, 4.438, 7.482], [5.489, 0.352, 12.808], [6.049, 7.687, 5.494], [4.355, 7.816, 13.634], [2.629, 0.649, 5.112], [8.14, 9.31, 9.729], [6.883, 0.908, 12.15], [6.734, 9.429, 7.495], [9.28, 9.691, 7.31], [1.032, 0.646, 7.181], [9.601, 2.454, 11.949], [1.663, 2.623, 11.394], [2.154, 8.081, 10.477], [10.432, 10.447, 5.012], [4.257, 4.004, 5.924], [6.41, 7.833, 11.79], [7.108, 2.487, 12.559], [1.787, 9.537, 11.024], [0.271, 9.651, 11.644], [0.467, 5.274, 8.323], [3.958, 0.78, 12.41], [9.536, 8.778, 13.84], [2.924, 10.066, 12.029], [6.55, 6.152, 5.808], [5.495, 9.815, 23.177], [7.96, 8.396, 21.834], [2.945, 9.939, 23.29], [3.104, 1.432, 17.666], [2.473, 2.949, 19.616], [0.166, 1.171, 21.197], [1.297, 2.705, 17.81], [10.468, 9.967, 23.333], [9.796, 1.392, 22.98], [4.812, 5.895, 18.362], [0.196, 8.51, 21.199], [3.429, 10.194, 15.863], [9.563, 4.73, 22.847], [8.226, 0.036, 12.479], [6.36, 9.264, 15.157], [2.154, 6.296, 19.572], [2.898, 8.058, 17.046], [0.28, 4.456, 21.207], [3.056, 6.596, 23.217], [7.984, 4.544, 21.663], [4.111, 1.324, 19.491], [0.56, 3.055, 23.126], [8.429, 6.422, 23.308], [6.716, 10.0, 21.607], [5.403, 8.533, 21.075], [0.513, 0.789, 18.041], [5.248, 5.138, 21.107], [4.511, 8.44, 15.547], [5.524, 1.34, 21.371], [6.257, 7.121, 18.062], [4.2, 8.278, 22.728], [1.889, 3.051, 21.601], [6.682, 0.019, 16.911], [2.712, 8.306, 21.314], [1.601, 10.002, 21.683], [7.905, 2.66, 19.803], [4.251, 1.092, 22.981], [9.225, 1.186, 19.136], [2.344, 4.622, 17.581], [9.622, 8.071, 22.885], [0.369, 6.482, 23.189], [7.28, 6.996, 19.782], [2.79, 4.844, 21.373], [3.935, 3.959, 15.275], [5.777, 1.782, 23.988], [3.678, 4.797, 19.407], [5.836, 0.788, 18.702], [8.647, 3.002, 23.689], [6.926, 6.37, 21.79], [9.163, 4.576, 19.774], [8.035, 0.912, 22.259], [4.94, 3.202, 18.951], [4.319, 4.979, 22.882], [8.907, 5.278, 16.605], [0.533, 8.464, 18.276], [1.836, 2.432, 15.76], [8.529, 9.844, 19.619], [3.476, 3.056, 23.051], [2.823, 10.156, 19.478], [9.501, 6.447, 20.797], [3.998, 6.61, 11.177], [5.548, 6.808, 23.164], [2.73, 1.188, 21.459], [1.683, 6.506, 21.619], [6.712, 2.941, 18.002], [1.12, 6.326, 15.783], [6.008, 4.335, 23.668], [10.271, 3.063, 19.054], [2.106, 9.905, 17.693], [5.57, 8.884, 17.542], [9.274, 7.9, 19.391], [6.837, 2.849, 22.749], [10.311, 8.127, 9.691], [8.617, 6.393, 14.963], [8.25, 8.312, 15.327], [1.036, 4.266, 13.702], [8.511, 9.843, 16.499], [1.487, 6.704, 17.734], [0.121, 6.624, 13.642], [7.767, 3.157, 10.116], [5.631, 4.997, 14.962], [3.754, 1.728, 15.623], [3.313, 1.604, 13.643], [10.051, 5.926, 18.338], [7.752, 4.709, 18.279], [5.689, 1.711, 16.202], [8.076, 1.541, 17.518], [1.815, 4.474, 15.497], [0.712, 2.454, 13.068], [7.065, 4.161, 16.045], [8.181, 7.315, 17.336], [0.135, 0.703, 13.746], [10.419, 3.939, 16.494]]}, "structure_after_r2SCAN": {"cell_angstrom": [10.5, 10.5, 29.0], "elements": "Si Si O O Si O Si O Si Si O O O O O O Si O O Si O O Si O O O O O Si O O O O Si O O Si Si O O Si O Si Si O O Si Si O O O O O O Si O O O O O O O Si O O Si O Si Si O O Si O O O O O O Hf O Hf O O O Hf O O O O O O O Hf O O Hf O O O Hf O Hf Hf Hf Hf O Hf O Hf Hf O Hf O O O O O Hf O O Hf Hf O O Hf Hf O O O O O O O O O Hf Hf O O O Hf O Hf Hf Na O Sn O O Sn Na O Sn Sn O O O O O Sn Sn O O O O", "tags": "010100001110000111011110010011111110011000011100010101100011100111101110222111122111211111221222111121221221211221212112212121111211122211211112111111111111111111111", "positions_angstrom": [[4.026, 0.804, 5.981], [8.325, 3.292, 11.65], [7.85, 9.579, 5.135], [6.109, 7.854, 9.264], [6.425, 9.243, 5.892], [7.815, 1.216, 8.349], [9.622, 6.257, 5.81], [5.628, 2.714, 8.628], [5.082, 6.975, 12.236], [2.88, 2.514, 10.318], [0.029, 6.711, 11.361], [0.784, 2.546, 5.29], [5.471, 4.987, 5.341], [0.204, 5.222, 5.11], [9.85, 6.064, 7.429], [4.012, 6.922, 8.467], [6.913, 2.047, 9.402], [1.689, 10.247, 9.544], [6.724, 6.075, 7.402], [5.621, 6.522, 8.567], [10.06, 4.783, 9.579], [3.588, 3.941, 10.048], [9.445, 5.758, 10.786], [9.876, 7.841, 5.463], [8.093, 5.905, 5.3], [5.649, 5.558, 12.85], [2.8, 4.302, 5.229], [1.184, 4.244, 7.303], [7.291, 7.97, 10.318], [6.627, 0.923, 10.536], [1.703, 6.113, 9.013], [2.372, 2.098, 8.852], [8.592, 4.863, 11.873], [4.744, 4.028, 8.919], [5.706, 5.19, 9.475], [3.598, 0.368, 7.514], [8.024, 10.09, 8.258], [2.98, 6.857, 9.76], [5.651, 6.715, 15.726], [4.524, 2.376, 5.825], [1.084, 0.961, 5.593], [5.212, 10.276, 5.508], [9.383, 9.387, 5.705], [9.834, 10.133, 12.891], [8.311, 6.755, 10.094], [4.078, 1.538, 10.844], [1.238, 4.073, 5.691], [2.177, 0.593, 8.303], [4.113, 4.438, 7.482], [5.538, 0.354, 12.733], [6.049, 7.687, 5.494], [4.345, 7.757, 13.47], [2.629, 0.649, 5.112], [8.148, 9.296, 9.716], [6.945, 0.93, 12.131], [6.734, 9.429, 7.495], [9.28, 9.691, 7.31], [1.032, 0.646, 7.181], [9.656, 2.492, 11.966], [1.692, 2.373, 11.33], [2.162, 8.094, 10.404], [10.432, 10.447, 5.012], [4.257, 4.004, 5.924], [6.43, 7.857, 11.725], [7.159, 2.511, 12.548], [1.823, 9.536, 11.002], [0.322, 9.689, 11.621], [0.467, 5.274, 8.323], [4.027, 0.754, 12.256], [9.625, 8.801, 13.78], [3.0, 10.009, 11.993], [6.55, 6.152, 5.808], [5.554, 9.848, 22.848], [8.02, 8.428, 21.505], [3.004, 9.971, 22.961], [3.11, 1.495, 17.343], [2.475, 2.978, 19.286], [0.221, 1.207, 20.868], [1.296, 2.746, 17.463], [10.527, 9.999, 23.004], [9.856, 1.425, 22.651], [4.846, 5.919, 18.072], [0.247, 8.541, 20.858], [3.48, 10.235, 15.586], [9.623, 4.762, 22.518], [8.285, 0.063, 12.473], [6.379, 9.292, 14.907], [2.186, 6.337, 19.253], [2.92, 8.089, 16.769], [0.335, 4.488, 20.874], [3.116, 6.629, 22.889], [8.044, 4.576, 21.334], [4.124, 1.357, 19.183], [0.619, 3.088, 22.798], [8.489, 6.454, 22.979], [6.776, 10.033, 21.278], [5.45, 8.562, 20.745], [0.515, 0.833, 17.683], [5.322, 5.144, 20.79], [4.525, 8.454, 15.331], [5.584, 1.372, 21.042], [6.291, 7.144, 17.791], [4.259, 8.311, 22.399], [1.949, 3.084, 21.272], [6.699, 0.057, 16.639], [2.772, 8.338, 20.985], [1.66, 10.034, 21.355], [7.941, 2.696, 19.498], [4.311, 1.125, 22.652], [9.258, 1.218, 18.805], [2.38, 4.656, 17.275], [9.681, 8.104, 22.556], [0.429, 6.514, 22.86], [7.345, 7.046, 19.481], [2.849, 4.876, 21.044], [4.002, 4.018, 15.052], [5.836, 1.815, 23.66], [3.69, 4.815, 19.07], [5.846, 0.796, 18.419], [8.706, 3.034, 23.36], [6.985, 6.403, 21.461], [9.209, 4.603, 19.46], [8.095, 0.944, 21.93], [4.942, 3.217, 18.624], [4.378, 5.012, 22.553], [8.933, 5.298, 16.296], [0.543, 8.514, 17.953], [1.862, 2.49, 15.392], [8.546, 9.894, 19.34], [3.535, 3.089, 22.722], [2.796, 10.21, 19.148], [9.54, 6.479, 20.506], [4.007, 6.608, 11.048], [5.607, 6.841, 22.836], [2.789, 1.22, 21.13], [1.742, 6.538, 21.291], [6.744, 2.989, 17.712], [1.145, 6.387, 15.504], [6.067, 4.367, 23.34], [10.298, 3.09, 18.724], [2.101, 9.949, 17.357], [5.601, 8.899, 17.28], [9.307, 7.957, 19.126], [6.896, 2.882, 22.42], [10.307, 8.19, 9.578], [8.574, 6.401, 14.676], [8.231, 8.32, 15.127], [1.174, 4.353, 13.406], [8.518, 9.842, 16.319], [1.49, 6.758, 17.443], [0.12, 6.687, 13.467], [7.8, 3.179, 10.107], [5.707, 5.011, 14.713], [3.806, 1.781, 15.365], [3.404, 1.687, 13.414], [10.09, 5.951, 18.034], [7.778, 4.762, 17.986], [5.73, 1.772, 15.935], [8.088, 1.588, 17.216], [1.905, 4.563, 15.21], [0.805, 2.464, 13.045], [7.134, 4.153, 15.76], [8.215, 7.31, 17.037], [0.199, 0.726, 13.733], [10.471, 3.977, 16.162]]}, "run_times": ["melt and quench of 2 cells with the learned potential PET-MAD, 64 runs (165 atoms): 2,116 to 9,102 s each on 4 vCPUs (AMD EPYC, Intel Xeon).", "r²SCAN relaxation, 128 runs (165 atoms): 138 to 1,027 s each on 16 vCPUs (AMD EPYC, Intel Xeon).", "HSE06 single point, 4 runs (165 atoms): 750 to 912 s each on 16 vCPUs (Intel Xeon)."]}